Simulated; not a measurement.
{"formula": "C12H10Cl2CsN2O4", "space_group": "P-1", "property": "point defect", "of": {"defect": "Cl vacancy", "site": ["Cl", "2i", 0.2265, 0.9627, 0.7536]}, "method": {"name": "r²SCAN+rVV10 supercell at one k-point, searched from several starting structures in PBEsol, corrected for its size, and set against HSE06's band edges", "program": "VASP 6.6.1, with our DFT code for the band edges and the permittivity, and pydefect 0.10.1 for the correction", "known_error": "Seven anion vacancies' levels were 0.6 eV from measured ones on average; formation energies were 0.5 eV off for Schottky and Frenkel pairs, nearly all in halides, and a like calculation of neutral oxygen vacancies was 0.8 eV off."}, "caution": "Some of these results are doubtful; see the notes after them.", "structure": {"cell": {"a": 5.947, "b": 10.595, "c": 12.365, "alpha": 108.86, "beta": 92.58, "gamma": 90.78}, "sites": [["Cs", "2i", 0.252, 0.4687, 0.1254], ["C", "2i", 0.2289, 0.0425, 0.9828], ["C", "2i", 0.21, 0.6124, 0.4448], ["C", "2i", 0.2315, 0.9269, 0.879], ["C", "2i", 0.2453, 0.014, 0.0899], ["C", "2i", 0.2417, 0.7995, 0.8825], ["C", "2i", 0.2551, 0.1266, 0.1902], ["C", "2i", 0.2566, 0.8848, 0.0939], ["C", "2i", 0.2579, 0.1625, 0.5456], ["C", "2i", 0.2572, 0.7701, 0.9903], ["C", "2i", 0.2702, 0.8605, 0.1998], ["C", "2i", 0.3885, 0.7226, 0.4922], ["C", "2i", 0.4221, 0.2792, 0.5841], ["O", "2i", 0.1841, 0.3475, 0.8607], ["O", "2i", 0.2158, 0.159, 0.9807], ["O", "2i", 0.275, 0.6546, -0.0076], ["O", "2i", 0.4001, 0.3721, 0.6725], ["N", "2i", 0.2614, 0.2211, 0.2703], ["N", "2i", 0.2791, 0.8421, 0.2872], ["H", "2i", 0.088, 0.6164, 0.5091], ["H", "2i", 0.1178, 0.624, 0.3703], ["H", "2i", 0.1207, 0.1752, 0.6034], ["H", "2i", 0.1917, 0.1493, 0.4585], ["H", "2i", 0.2015, 0.2588, 0.8657], ["H", "2i", 0.2504, 0.3475, 0.7899], ["H", "2i", 0.2836, 0.5138, 0.4195], ["H", "2i", 0.3147, 0.8211, 0.5125], ["H", "2i", 0.3474, 0.0718, 0.5418], ["H", "2i", 0.4664, 0.7203, 0.5736], ["Cl", "2i", 0.2265, 0.9627, 0.7536], ["Cl", "2i", 0.2422, 0.6634, 0.7618]], "relaxed_in": "r²SCAN+rVV10", "starting_structure": "a measured one from the Crystallography Open Database"}, "values": {"stable_charges": null, "transition_levels": null, "formation_energy_with_fermi_level_at_valence_band_top_eV": null, "formation_energy_with_fermi_level_in_mid_gap_eV": null}, "ground_state": {"method": "r²SCAN+rVV10", "program": "our DFT code", "energy_above_hull_meV_per_atom": 339, "magnetic_order": "none"}, "notes_on_the_results": {"notes": ["Charges from +3 to −1 were calculated, in a supercell of 124 atoms whose images lie 11.9 Å apart. There, at one mean-value k-point, away from Γ, VASP relaxed nine defect structures with PBEsol, and then, with r²SCAN+rVV10, the best at each charge that the defect held. A relaxation stops, often at its first step in the second functional, once it is predicted to gain under 4 meV more in the first or 8 meV in the second, and that gain is counted. One that runs out of steps may have up to 50 meV left. The size correction (after Kumagai and Oba) uses a static permittivity of 3.8 to 6.5 by axis, from our DFT code's perturbation theory with r²SCAN. That functional gives this crystal a direct gap of only 0.53 eV, so the permittivity is a rough one, from a coarse k-mesh that avoids the points of high symmetry. Of two sites it is on the one that is lowest at a charge of +1, by 0.11 eV in PBEsol. Its other charges were started only there, and on another site its levels may differ.", "The band edges are HSE06's, by our DFT code, 0.8 eV apart. Aligned by the mean electrostatic potential, HSE06's valence-band top lies 0.08 eV below r²SCAN+rVV10's, and its conduction-band bottom 0.17 eV above r²SCAN+rVV10's, whose gap is 0.52 eV with the supercell's settings. Unless it is said below, a deep level stays put while those edges move, so its depth changes by that edge's shift.", "The defect's levels aren't settled, since at a charge of +3 a run didn't finish or didn't settle.", "The study goes on without counting those runs of the defect, so none of the numbers below is settled. That leaves no calculated state at a charge of +3, though one there may be stable. It may lie far lower, so any formation energy below may be far too high, and any charge beyond those that were calculated is a guess. The states that are counted give no level in the gap.", "At a charge of 0, with one unpaired electron and 67% of the atoms' spin on one C, its nearest C (at first 1.71 Å away) moves about 0.15 Å outwards.", "Formation energy, not settled: 1.59 eV with the Fermi level in mid-gap (1.59 eV at the valence-band top and 1.59 eV at the conduction-band bottom), with a chemical potential, counted from the element at 0 K, of −1.38 eV for Cl, in equilibrium with elemental C, solid CO₂ from the Materials Project, solid H₂O from the Materials Project, solid NH₄Cl from the Materials Project and solid NH₄HCO₃ from the Materials Project. By these energies the crystal can't form from Cl₂, H₂, N₂ and O₂ at 1000 K and 1 bar (−1.20 eV for Cl, −0.71 eV for H, −1.03 eV for N and −1.10 eV for O), so, of the growths that its competing phases allow, the one that needs the least of those gases is taken, whether or not it is the best. These energies put the crystal 339 meV per atom above its competing phases of other formulas, so it is taken as level with them, which narrows the chemical potentials' range or fixes them.", "At a charge of +3 at least one starting structure didn't settle, or rearranged the whole cell, and is left out.", "The remaining notes are on the crystal's structure and ground state.", "At its size, the gap in r²SCAN+rVV10 is typically 20 to 40% too narrow, by our tests, and can be under half the real one."]}, "run_times": {"this_property": ["Our DFT code, r²SCAN single point, 2 runs (62 atoms): 10 s (16 k-points) and 26 s (60 k-points) on 16 vCPUs (AMD EPYC).", "Our DFT code, r²SCAN single point with band energies, 2 runs (62 atoms, 36 k-points): 38 s (bands at 58 k-points) and 1.7 min (bands at 112 k-points) on 16 vCPUs.", "Our DFT code, HSE06 single point with band energies (62 atoms, 12 k-points, bands at 3 k-points): 3.9 min on 32 vCPUs (Intel Xeon).", "Our DFT code, r²SCAN single point with band energies (62 atoms, 30 k-points, bands at 4 k-points): 26 s on 16 vCPUs (Intel Xeon).", "Our DFT code, r²SCAN DFPT permittivity and Born charges with their ground state (62 atoms, 12 k-points): 6.7 min on 16 vCPUs (AMD EPYC).", "Our DFT code, r²SCAN DFPT Γ-point phonons with their ground state (62 atoms, 12 k-points): 5.0 min on 16 vCPUs (Intel Xeon).", "pydefect, finite-size charge corrections, 7 runs: 2 to 3 s each on 4 vCPUs, summing to 17 s.", "Its runs, timed or not, include those on the perfect crystal, and any on an element, but not those behind its hull of competing phases."]}}